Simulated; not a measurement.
{"formula": "BaGeP", "space_group": "P2_1/m", "property": "relaxed structure and formation energy", "method": {"name": "r²SCAN+rVV10", "program": "dft"}, "notes": ["A learned potential took the relaxation's first steps, and DFT finished it. No distortion of lower symmetry was looked for, except any that an order of spins or orbitals brings, so the crystal may be unstable against one.", "The hull is built from a list of measured and predicted phases of these elements, in the same method. Most of those were relaxed by a learned potential and then loosely by DFT, which in a few left the potential's cell as it was.", "The states at the Fermi level are averaged over about 0.1 eV.", "The formation energy is relative to bcc Ba, diamond Ge and black P (measured enthalpies usually start from red P or else from white P, which lies higher).", "Our list of phases has no other structure of this formula, so none was compared."], "structure": {"cell": {"a": 4.661, "b": 4.549, "c": 8.603, "beta": 103.2}, "sites": [["Ba", "2e", 0.1661, 0.25, 0.2888], ["Ge", "2e", 0.4035, 0.25, 0.9335], ["P", "2e", 0.3265, 0.25, 0.669]], "relaxed_in": "r²SCAN+rVV10", "before_relaxation": {"source": "a calculated one from the Alexandria database", "space_group": "P2_1/m", "cell": {"a": 4.633, "b": 4.694, "c": 8.703, "beta": 102.9}, "sites": [["Ba", "2e", 0.1694, 0.25, 0.2929], ["Ge", "2e", 0.4118, 0.25, 0.9356], ["P", "2e", 0.324, 0.25, 0.671]]}}, "values": {"formation_energy_eV_per_atom": -0.828, "energy_above_hull_meV_per_atom": 64, "cohesive_energy_eV_per_atom": 4.11, "band_gap_eV": 0.0, "states_at_fermi_level_per_eV_per_atom": 0.4, "unenhanced_sommerfeld_coefficient_mJ_per_K2_per_mol_of_atoms": 0.95, "density_g_per_cm3": 4.51, "volume_Å3_per_atom": 29.6, "magnetic_order": "none", "dimensions_of_bonding": 3, "is_polar": false, "nearest_neighbours_Å": {"Ge–P": 2.22, "Ba–P": 3.18}, "neighbours": {"Ba": "5 P (1 at 3.18, 2 at 3.24 and 2 at 3.31 Å)", "Ge": "1 P at 2.22 Å and 2 Ge at 2.61 Å", "P": "1 Ge at 2.22 Å and 5 Ba (1 at 3.18, 2 at 3.24 and 2 at 3.31 Å) [PGeBa₅ octahedron, angles 81 to 96°]"}, "shortest_distances_of_other_pairs_Å": {"Ba–Ge": 3.48}, "lowest_mixture_of_other_formulas": [{"formula": "Ba2GeP2", "space_group": "P2_1/c", "share_of_atoms": 0.833, "formation_energy_eV_per_atom": -1.07, "structure_is_from": "the Materials Project"}, {"formula": "Ge", "share_of_atoms": 0.167}], "energy_above_that_mixture_meV_per_atom": 64}, "notes_on_the_results": {"notes": ["Through its 5 P, Ba shares edges with 8 Ba, and corners with 4 Ba (Ba–P–Ba 168°). That count leaves out Ge.", "No lower state came from starting with parallel or opposed spins."], "on_the_method": {"known_error": "On compounds with a large volume per atom in our tests, it missed measured formation enthalpies by 0.06 eV per atom and volumes by 1.7% on average. Its competing phases and elements may have used any of our builds. Put on one zero, their energies agreed within 0.13 meV per atom in nine of ten, but about one magnetic run in fifty ended in another state."}}, "run_times": {"relaxation_and_ground_state": ["The learned potential PET-MAD, first guess at the structure, which DFT may not use (6 atoms): 11 s on 4 vCPUs (AMD EPYC).", "r²SCAN+rVV10 single point, 5 runs (6 atoms): from 8 s (192 k-points, light settings) to 13 s (196 k-points, light settings) on 4 vCPUs (AMD EPYC), summing to 55 s.", "r²SCAN+rVV10 single point, 8 runs: from 6 s (6 atoms, 196 k-points, spin-polarised, light settings) to 12 s (12 atoms, 96 k-points, spin-polarised, light settings) on 16 vCPUs (AMD EPYC), summing to 71 s.", "r²SCAN+rVV10 relaxation (6 atoms, 224 k-points, 10 steps): 18 s on 16 vCPUs (AMD EPYC).", "r²SCAN+rVV10 single point with band energies (6 atoms, 270 k-points, bands at 348 k-points): 15 s on 16 vCPUs (AMD EPYC).", "Together these used 32 vCPU-minutes."]}}